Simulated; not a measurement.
{"material": "amorphous Y₂Zr₂O₇ on monolayer WSe₂", "family": "amorphous insulators on monolayer channels", "design": {"channel": "WSe2", "host": "Zr", "guest": "Y", "share": 0.5, "nitrogen": 0}, "what": "one periodic stack of amorphous Y₂Zr₂O₇ and monolayer WSe₂, with two interfaces", "formula": "W12Y22Zr22H8O81Se24", "method": "A stack is periodic, with one perfect trigonal prismatic sheet of 12 formula units between the two faces of a film of the insulator. The film was melted and quenched alone by the learned potential PET-MAD, with every mass set to 25 u, and four hydrogens on each face, which extra anions balance (two H₂O in an oxide). Restraints kept it within 21 Å, the anions apart, and each hydrogen on an anion near its face. That potential, with D3's dispersion, laid the sheet on the film and set the stack's height. Then r²SCAN+rVV10 relaxed its atoms for up to about eight steps at Γ, and r²SCAN at one other k-point lined up the sheet and the film's middle by the potentials at their atoms. The insulator's edges are medians over 6 cells of the glass alone, which PET-MAD quenched and r²SCAN relaxed. They are from PBE0 with 1/ε∞ of exact exchange, in one snapshot of PET-MAD's zero-point and 300 K vibrations. The sheet is cut from the 2H crystal, as r²SCAN+rVV10 relaxes that. Its edges are the free sheet's in HSE06, each moved as spin–orbit coupling moves r²SCAN's. The code is our DFT code, but for the crystal, the spin–orbit shifts and the glass's ε∞, which are VASP's.", "check_against_measurements": {"summary": "This method failed its check, against 20 barriers for holes by photoemission on MoS₂ and WS₂ of one or more layers. A change of insulator was 1.31 eV off (root mean square), where 0.5 was allowed and predicting no change gives 1.28. The values were 1.0 eV off, and the worst, one each of TiO₂ and ZnO, 2.5 eV. Three changes of channel on silica were 0.95 eV off, against 0.57. Six conduction edges by internal photoemission were from 0.4 eV too low to 1.4 eV too high. These figures are from before hydrogen was tethered to the anions in the melt. The channel's gap, which the barrier for electrons subtracts, is unchecked, as are the density, the permittivity and the bonds.", "properties": {}}, "caveats": ["The barriers rest on the dipoles of the film's faces, which the potential and the assumed amount of hydrogen set, and the standard errors leave that out. The potential feels no long-range field, and nothing keeps a film unpolarised. So a stack's barriers are for the film's middle, between faces whose own can differ by 2 eV. An insulator that is grown on a sheet may meet it quite differently, and its screening of the sheet's gap isn't included.", "A stack has a gap if r²SCAN gives it over 0.3 eV at its one k-point. The others are averaged in, and the mean is unsound if they are the majority.", "By our own rule, a cell is partly crystallised if its cations' strongest Bragg peak is over half a perfect crystal's. Glassy ones have 0.15 to 0.4 of it, and some lie between.", "The hybrid's gaps of these glasses can miss those of real films by about 2 eV either way. Silica's is 9.9 eV against a measured 8.9 (Afanas'ev and Stesmans, 2000).", "The quick quench leaves defects in some films, such as molecules of water, or silicon with under four anions."], "this_stack": {"electron_barrier_ev": 2.093, "hole_barrier_ev": 1.871, "r2scan_gap_at_one_k_point_ev": 2.197}, "mean_of_all_stacks": {"electron_barrier_ev": 1.935, "hole_barrier_ev": 2.029, "percent_with_a_gap": 100.0}, "partly_crystallised": false, "strongest_bragg_peak_of_the_cations": 0.191, "closest_pair_across_without_hydrogen": {"atoms": "Se–O", "angstrom": 2.82}, "hydrogens_on_no_anion": 0, "oxygens_with_two_or_more_hydrogens": 0, "quench_ps": 14.1, "structure_from_learned_potential": {"lattice_angstrom": [[11.424, 0.0, 0.0], [-5.712, 9.894, 0.0], [0.0, 0.0, 24.648]], "sites_fractional": [["W", 0.1689, 0.6933, 0.0601], ["Se", 0.8368, 0.3594, 0.9927], ["Se", 0.8388, 0.3629, 0.1277], ["W", 0.3383, 0.0304, 0.0617], ["Se", 0.0049, 0.6952, 0.9921], ["Se", 0.0022, 0.6933, 0.1269], ["W", 0.1709, 0.195, 0.0612], ["Se", 0.8386, 0.8618, 0.9927], ["Se", 0.8369, 0.8596, 0.1268], ["W", 0.3381, 0.5287, 0.0602], ["Se", 0.005, 0.1942, 0.9931], ["Se", 0.0037, 0.1952, 0.1284], ["W", 0.5078, 0.8613, 0.0614], ["Se", 0.1713, 0.5282, 0.9924], ["Se", 0.1706, 0.5296, 0.1262], ["W", 0.5035, 0.3611, 0.0608], ["Se", 0.1722, 0.03, 0.994], ["Se", 0.1703, 0.0272, 0.1284], ["W", 0.6707, 0.6931, 0.0594], ["Se", 0.3368, 0.361, 0.9931], ["Se", 0.3374, 0.3626, 0.1283], ["W", 0.838, 0.0283, 0.0606], ["Se", 0.5046, 0.6949, 0.9924], ["Se", 0.5068, 0.6936, 0.1277], ["W", 0.6709, 0.1944, 0.0612], ["Se", 0.3401, 0.8615, 0.9961], ["Se", 0.3375, 0.8603, 0.1278], ["W", 0.8373, 0.5276, 0.0592], ["Se", 0.5044, 0.1948, 0.9943], ["Se", 0.505, 0.1958, 0.129], ["W", 0.005, 0.8613, 0.0601], ["Se", 0.6688, 0.5251, 0.992], ["Se", 0.6722, 0.528, 0.1275], ["W", 0.0046, 0.3614, 0.06], ["Se", 0.6721, 0.0284, 0.9936], ["Se", 0.6722, 0.0283, 0.1289], ["Y", 0.6311, 0.5951, 0.3532], ["Zr", 0.3683, 0.0955, 0.8405], ["O", 0.038, 0.765, 0.4067], ["Zr", 0.4378, 0.6627, 0.6354], ["O", 0.8875, 0.142, 0.8442], ["Y", 0.6251, 0.8208, 0.264], ["O", 0.8001, 0.2146, 0.4797], ["O", 0.6322, 0.9261, 0.4739], ["O", 0.4341, 0.4713, 0.6339], ["O", 0.8157, 0.624, 0.6496], ["Zr", 0.627, 0.4939, 0.6195], ["O", 0.971, 0.0478, 0.5362], ["O", 0.685, 0.5525, 0.7631], ["Y", 0.9663, 0.3432, 0.2753], ["Zr", 0.721, 0.9103, 0.4041], ["O", 0.7786, 0.2329, 0.6], ["O", 0.8429, 0.6337, 0.8684], ["O", 0.2891, 0.174, 0.424], ["O", 0.215, 0.2099, 0.627], ["O", 0.7229, 0.1002, 0.3866], ["O", 0.1441, 0.0503, 0.3404], ["O", 0.2681, 0.8028, 0.3446], ["O", 0.9155, 0.0194, 0.7286], ["O", 0.7798, 0.8393, 0.3348], ["O", 0.4405, 0.4637, 0.5137], ["O", 0.8428, 0.5739, 0.4681], ["O", 0.2687, 0.0067, 0.6991], ["O", 0.3308, 0.3328, 0.2695], ["Zr", 0.9326, 0.7819, 0.4762], ["O", 0.385, 0.9253, 0.4537], ["O", 0.9709, 0.4347, 0.351], ["O", 0.8167, 0.0154, 0.2514], ["Zr", 0.3799, 0.8653, 0.5306], ["O", 0.1627, 0.1975, 0.7529], ["Y", 0.3459, 0.3041, 0.6976], ["O", 0.5586, 0.8851, 0.3357], ["Zr", 0.0827, 0.9859, 0.7292], ["Zr", 0.4467, 0.3206, 0.4643], ["O", 0.4846, 0.7833, 0.5704], ["Zr", 0.8693, 0.588, 0.7311], ["O", 0.264, 0.5332, 0.5911], ["O", 0.7831, 0.3896, 0.6971], ["Y", 0.3671, 0.7034, 0.3885], ["O", 0.4715, 0.4186, 0.3956], ["O", 0.9587, 0.7883, 0.5566], ["O", 0.0307, 0.3462, 0.6998], ["O", 0.7724, 0.1531, 0.7524], ["O", 0.117, 0.3322, 0.5277], ["O", 0.2252, 0.9131, 0.8878], ["Y", 0.825, 0.8208, 0.6191], ["Zr", 0.5655, 0.6533, 0.7679], ["O", 0.9272, 0.047, 0.4137], ["O", 0.649, 0.6577, 0.576], ["Y", 0.0543, 0.7087, 0.6102], ["O", 0.9761, 0.494, 0.5766], ["O", 0.143, 0.2994, 0.4243], ["O", 0.5414, 0.0376, 0.6801], ["Zr", 0.1505, 0.5298, 0.5187], ["O", 0.3042, 0.5184, 0.3385], ["O", 0.6376, 0.3735, 0.5678], ["O", 0.7696, 0.7918, 0.4614], ["O", 0.0339, 0.5889, 0.6815], ["Y", 0.3095, 0.3609, 0.8199], ["O", 0.3774, 0.5101, 0.7433], ["Y", 0.9454, 0.2707, 0.4075], ["O", 0.1545, 0.4514, 0.2341], ["Zr", 0.9162, 0.3814, 0.6485], ["Y", 0.7795, 0.0692, 0.5464], ["Zr", 0.3555, 0.905, 0.7228], ["O", 0.4351, 0.2723, 0.775], ["O", 0.5558, 0.6122, 0.2739], ["O", 0.3439, 0.7301, 0.6843], ["O", 0.7595, 0.9659, 0.6213], ["Zr", 0.5935, 0.0828, 0.3184], ["O", 0.0362, 0.9056, 0.6502], ["Zr", 0.9335, 0.5664, 0.395], ["Zr", 0.5899, 0.0969, 0.449], ["O", 0.5073, 0.5433, 0.8387], ["O", 0.9682, 0.7883, 0.7541], ["O", 0.5227, 0.3012, 0.6644], ["O", 0.5964, 0.2757, 0.467], ["O", 0.7496, 0.2073, 0.2735], ["O", 0.4688, 0.0335, 0.7827], ["O", 0.3896, 0.2589, 0.8771], ["Zr", 0.301, 0.826, 0.2656], ["O", 0.1147, 0.9621, 0.4755], ["O", 0.4499, 0.0092, 0.2599], ["O", 0.3977, 0.7229, 0.2446], ["O", 0.2368, 0.7647, 0.7789], ["O", 0.7821, 0.5396, 0.3531], ["Y", 0.1547, 0.0235, 0.5772], ["Y", 0.5989, 0.2334, 0.7383], ["O", 0.1842, 0.7192, 0.544], ["Zr", 0.3381, 0.5214, 0.2609], ["Y", 0.1582, 0.5562, 0.7484], ["O", 0.1266, 0.3833, 0.8058], ["O", 0.3219, 0.9746, 0.5815], ["O", 0.1325, 0.7998, 0.235], ["Y", 0.2578, 0.2868, 0.3568], ["O", 0.6506, 0.2671, 0.8273], ["O", 0.9766, 0.561, 0.7876], ["O", 0.5543, 0.7053, 0.4068], ["Y", 0.24, 0.9633, 0.398], ["Y", 0.8026, 0.3911, 0.5151], ["O", 0.0077, 0.9446, 0.2445], ["O", 0.4995, 0.0408, 0.8893], ["O", 0.6073, 0.846, 0.784], ["Y", 0.6642, 0.0732, 0.8307], ["Zr", 0.9669, 0.0146, 0.3137], ["O", 0.1829, 0.9933, 0.8025], ["Y", 0.6978, 0.9652, 0.7041], ["Y", 0.5528, 0.6889, 0.5005], ["Y", 0.0713, 0.7678, 0.8274], ["O", 0.3281, 0.6536, 0.4772], ["Zr", 0.0991, 0.1377, 0.4718], ["Y", 0.5384, 0.1521, 0.6072], ["O", 0.0073, 0.4729, 0.4592], ["O", 0.2762, 0.208, 0.5235], ["O", 0.0207, 0.2136, 0.3205], ["Y", 0.6314, 0.4431, 0.8461], ["Zr", 0.9841, 0.2123, 0.764], ["O", 0.5618, 0.0576, 0.5352], ["O", 0.6139, 0.7288, 0.6852], ["O", 0.4906, 0.1083, 0.3775], ["Zr", 0.2796, 0.3618, 0.5711], ["H", 0.9518, 0.9384, 0.2142], ["H", 0.0819, 0.849, 0.2375], ["H", 0.3195, 0.2665, 0.2429], ["H", 0.794, 0.0881, 0.2525], ["H", 0.8294, 0.6823, 0.8975], ["H", 0.2555, 0.8888, 0.9201], ["H", 0.9419, 0.1909, 0.8749], ["H", 0.4497, 0.9573, 0.9089]]}, "structure_after_r2scan": {"lattice_angstrom": [[11.424, 0.0, 0.0], [-5.712, 9.894, 0.0], [0.0, 0.0, 24.648]], "sites_fractional": [["W", 0.1813, 0.732, 0.0612], ["Se", 0.8507, 0.3989, 0.9933], ["Se", 0.852, 0.402, 0.1288], ["W", 0.3518, 0.0705, 0.0623], ["Se", 0.0173, 0.7339, 0.9925], ["Se", 0.0146, 0.7326, 0.1281], ["W", 0.184, 0.2335, 0.062], ["Se", 0.8525, 0.9017, 0.9926], ["Se", 0.8509, 0.8998, 0.1272], ["W", 0.3508, 0.5693, 0.0618], ["Se", 0.0194, 0.2347, 0.9935], ["Se", 0.0168, 0.2338, 0.1295], ["W", 0.522, 0.9016, 0.0622], ["Se", 0.1848, 0.5677, 0.993], ["Se", 0.1833, 0.5694, 0.1291], ["W", 0.5179, 0.4007, 0.0618], ["Se", 0.1864, 0.0692, 0.9934], ["Se", 0.1837, 0.0667, 0.13], ["W", 0.685, 0.7326, 0.0598], ["Se", 0.3504, 0.4013, 0.9943], ["Se", 0.3512, 0.4024, 0.1295], ["W", 0.8515, 0.0684, 0.061], ["Se", 0.5176, 0.7343, 0.9932], ["Se", 0.5227, 0.7349, 0.1288], ["W", 0.6835, 0.2334, 0.0618], ["Se", 0.3531, 0.9012, 0.9976], ["Se", 0.3507, 0.8993, 0.1288], ["W", 0.8504, 0.5673, 0.06], ["Se", 0.5179, 0.235, 0.9939], ["Se", 0.5186, 0.2353, 0.1304], ["W", 0.0194, 0.9012, 0.0605], ["Se", 0.6821, 0.5642, 0.9924], ["Se", 0.6859, 0.568, 0.1286], ["W", 0.0193, 0.4015, 0.0613], ["Se", 0.6856, 0.0683, 0.9936], ["Se", 0.6865, 0.0687, 0.13], ["Y", 0.627, 0.5818, 0.3539], ["Zr", 0.3533, 0.0852, 0.8399], ["O", 0.0334, 0.7534, 0.4072], ["Zr", 0.4456, 0.6583, 0.6318], ["O", 0.8865, 0.1331, 0.8454], ["Y", 0.6192, 0.8061, 0.265], ["O", 0.7937, 0.2004, 0.4786], ["O", 0.6249, 0.914, 0.4722], ["O", 0.4274, 0.4595, 0.6344], ["O", 0.812, 0.6084, 0.6473], ["Zr", 0.6194, 0.4824, 0.6192], ["O", 0.9628, 0.0375, 0.5341], ["O", 0.6864, 0.5389, 0.7615], ["Y", 0.9694, 0.3361, 0.2757], ["Zr", 0.7132, 0.896, 0.4032], ["O", 0.7744, 0.2248, 0.5973], ["O", 0.8521, 0.6368, 0.8687], ["O", 0.2849, 0.1604, 0.4239], ["O", 0.2108, 0.1998, 0.6268], ["O", 0.7208, 0.0885, 0.3851], ["O", 0.1401, 0.0395, 0.34], ["O", 0.2661, 0.7931, 0.3438], ["O", 0.9096, 0.0052, 0.7279], ["O", 0.7719, 0.8232, 0.3345], ["O", 0.4354, 0.4528, 0.5138], ["O", 0.8392, 0.5625, 0.4699], ["O", 0.2693, 0.0009, 0.701], ["O", 0.3223, 0.3153, 0.2684], ["Zr", 0.9252, 0.7689, 0.4766], ["O", 0.3795, 0.9169, 0.453], ["O", 0.9712, 0.4262, 0.3515], ["O", 0.8104, 0.002, 0.2533], ["Zr", 0.3739, 0.8574, 0.5301], ["O", 0.1575, 0.1844, 0.7534], ["Y", 0.3391, 0.2915, 0.6981], ["O", 0.554, 0.8725, 0.3358], ["Zr", 0.0774, 0.9727, 0.7289], ["Zr", 0.4404, 0.3076, 0.465], ["O", 0.4832, 0.7794, 0.5674], ["Zr", 0.8699, 0.5738, 0.7288], ["O", 0.2674, 0.5305, 0.5902], ["O", 0.7816, 0.375, 0.6955], ["Y", 0.3592, 0.6888, 0.388], ["O", 0.4654, 0.4066, 0.3962], ["O", 0.9498, 0.7801, 0.5569], ["O", 0.0274, 0.3318, 0.6992], ["O", 0.7698, 0.1417, 0.7543], ["O", 0.1106, 0.3257, 0.5302], ["O", 0.2245, 0.8939, 0.8861], ["Y", 0.8178, 0.8093, 0.6227], ["Zr", 0.5606, 0.6386, 0.7657], ["O", 0.9223, 0.0311, 0.4105], ["O", 0.6359, 0.6505, 0.5784], ["Y", 0.0447, 0.6965, 0.6093], ["O", 0.9721, 0.4837, 0.5757], ["O", 0.1377, 0.286, 0.4251], ["O", 0.5425, 0.037, 0.6812], ["Zr", 0.1442, 0.5205, 0.5191], ["O", 0.2928, 0.5027, 0.3375], ["O", 0.6263, 0.3612, 0.5666], ["O", 0.7608, 0.7766, 0.4603], ["O", 0.0337, 0.5757, 0.68], ["Y", 0.3062, 0.3505, 0.821], ["O", 0.3703, 0.4956, 0.7433], ["Y", 0.941, 0.2592, 0.4074], ["O", 0.1523, 0.4376, 0.2294], ["Zr", 0.9147, 0.3685, 0.647], ["Y", 0.7687, 0.0538, 0.5467], ["Zr", 0.3589, 0.8994, 0.7234], ["O", 0.4262, 0.2554, 0.7776], ["O", 0.548, 0.5965, 0.2747], ["O", 0.3638, 0.7351, 0.6827], ["O", 0.7498, 0.9532, 0.6226], ["Zr", 0.5966, 0.0748, 0.3173], ["O", 0.0337, 0.8937, 0.6498], ["Zr", 0.9304, 0.5547, 0.3966], ["Zr", 0.5852, 0.0851, 0.4476], ["O", 0.51, 0.5298, 0.8379], ["O", 0.9654, 0.773, 0.7514], ["O", 0.5207, 0.2956, 0.6655], ["O", 0.5905, 0.2626, 0.4661], ["O", 0.7538, 0.2019, 0.2729], ["O", 0.4703, 0.0281, 0.7849], ["O", 0.3498, 0.2309, 0.8794], ["Zr", 0.3032, 0.8158, 0.2654], ["O", 0.1092, 0.9488, 0.4757], ["O", 0.4585, 0.9948, 0.2574], ["O", 0.3922, 0.7066, 0.244], ["O", 0.2354, 0.7523, 0.7761], ["O", 0.7776, 0.5263, 0.3552], ["Y", 0.1492, 0.0133, 0.5768], ["Y", 0.595, 0.2267, 0.7383], ["O", 0.1775, 0.7116, 0.5433], ["Zr", 0.3325, 0.5051, 0.2606], ["Y", 0.1587, 0.5426, 0.7469], ["O", 0.1223, 0.3724, 0.8051], ["O", 0.3192, 0.969, 0.5812], ["O", 0.1381, 0.7958, 0.234], ["Y", 0.2528, 0.2738, 0.357], ["O", 0.6676, 0.2781, 0.8249], ["O", 0.9746, 0.5471, 0.7865], ["O", 0.5461, 0.6913, 0.4058], ["Y", 0.2347, 0.9506, 0.3976], ["Y", 0.7954, 0.375, 0.5158], ["O", 0.9992, 0.9224, 0.2476], ["O", 0.5014, 0.062, 0.8916], ["O", 0.598, 0.8239, 0.7817], ["Y", 0.6701, 0.0902, 0.8345], ["Zr", 0.9607, 0.002, 0.3158], ["O", 0.1691, 0.9763, 0.8033], ["Y", 0.6906, 0.9523, 0.7067], ["Y", 0.5445, 0.6777, 0.4993], ["Y", 0.0703, 0.7544, 0.8253], ["O", 0.3213, 0.6435, 0.4765], ["Zr", 0.0912, 0.1216, 0.4708], ["Y", 0.5332, 0.1431, 0.6069], ["O", 0.0003, 0.4589, 0.4595], ["O", 0.2684, 0.1977, 0.5229], ["O", 0.0198, 0.2034, 0.3207], ["Y", 0.6509, 0.4532, 0.8441], ["Zr", 0.9807, 0.2, 0.7641], ["O", 0.5567, 0.048, 0.5345], ["O", 0.6191, 0.7137, 0.6848], ["O", 0.4895, 0.0975, 0.3752], ["Zr", 0.2747, 0.353, 0.571], ["H", 0.94, 0.9104, 0.2177], ["H", 0.0825, 0.8399, 0.2391], ["H", 0.2928, 0.2392, 0.2445], ["H", 0.7928, 0.0782, 0.2526], ["H", 0.8396, 0.6959, 0.893], ["H", 0.2592, 0.8673, 0.9163], ["H", 0.9471, 0.1785, 0.8751], ["H", 0.4559, 0.9803, 0.9127]]}, "definitions": "The barrier for holes is the channel's valence edge less the insulator's, and that for electrons is the insulator's conduction edge less the channel's. By our own rule, the glass's valence edge passes over one filled level for every 20 anions, which in oxides usually puts it 0.2 to 0.7 eV under the highest, and with nitrogen can put it further. Its conduction edge passes over up to as many empty levels that are spread over fewer than ten atoms.", "run_times": ["r²SCAN and HSE06 on the channel in our DFT code, 2 runs (3 to 12 atoms): 24 to 45 s each on 16 vCPUs (AMD EPYC, Intel Xeon).", "melt, quench and vibrations of the glass with PET-MAD, 6 runs (99 atoms): 1,968 to 2,516 s each on 4 vCPUs (AMD EPYC).", "r²SCAN relaxation of the glass in our DFT code, 6 runs (99 atoms): 97 to 996 s each on 16 vCPUs (AMD EPYC, Intel Xeon).", "levels of the glass in our DFT code, once with HSE06 and twice with dielectric-dependent PBE0, 6 runs (99 atoms): 216 to 471 s each on 16 vCPUs (AMD EPYC, Intel Xeon).", "melt and quench of the film with PET-MAD, 16 runs (133 atoms): 1,495 to 4,224 s each on 4 vCPUs (AMD EPYC).", "relaxation of the sheet on the film with PET-MAD and D3, 16 runs (169 atoms): 485 to 996 s each on 4 vCPUs (AMD EPYC).", "r²SCAN+rVV10 relaxation of the stack in our DFT code, 16 runs (169 atoms): 69 to 184 s each on 16 vCPUs (AMD EPYC, Intel Xeon)."]}